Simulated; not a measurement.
{"defect": "a dangling bond on Si, backed by two O and one Si", "passivant": "OH", "place": "1.4 Å into the amorphous SiO₂ from interface 1, strained Si₀.₇₅Ge₀.₂₅(110) under SiO₂", "stack": "SiO₂ on strained Si₀.₇₅Ge₀.₂₅(110)", "series": ["one dangling bond's passivants (at H123, a dangling bond on Si, backed by two O and one Si) in a stack of SiO₂ on strained Si₀.₇₅Ge₀.₂₅(110), by the passivant", "OH on the dangling bonds in a stack of SiO₂ on strained Si₀.₇₅Ge₀.₂₅(110)", "OH, at the dangling bond that H123 leaves in a stack of SiO₂ on Si(110), and in stacks of the same bonding, by the channel's share of Ge"], "model": "The clean cell has 231 atoms and is 10.9 × 11.5 Å in the plane. It repeats 19 Å of Si₀.₇₅Ge₀.₂₅ and 12 Å of amorphous SiO₂, with no vacuum. In the plane the Si₀.₇₅Ge₀.₂₅ has r²SCAN's lattice constant of Si (a = 5.444 Å). The alloy has its share of Ge in each plane, at random, but its atoms that bond to the film's anions are all Si, and so are those that bear H. Its band edges are those of a 16-atom cell, which in r²SCAN lay within 0.06 eV (about 10% of the gap) of the mean of six random 64-atom ones. The film is one small, fully bonded network of about 2.3 g/cm³, which stands in for the glass. The channel's atoms with one, two and three bonds to O number 10, 1 and 0 at interface 1, and 10, 0 and 0 at interface 2. The cell has the bonds of a model of SiO₂ on Si(110). That is one of 48 networks that were annealed by switching bonds under a model of springs, with six H atoms on chosen sorts of site. The learned potential PET-MAD relaxed the lowest, and r²SCAN chose among eight for a low energy, a clean gap, a small field in the channel and a usual density. The cell was aged until 47 anneals and pushes with PET-MAD proposed nothing that r²SCAN put 0.01 eV lower. r²SCAN then relaxed its atoms and its period. A real interface has many local structures, and this is only one.", "method": "Plane-wave PAW DFT in our DFT code, with waves that fade out about a cutoff of 510 eV and end at 561, the one k-point (¼, ¼, ¼) and 0.01 eV of Gaussian smearing. The meta-GGA r²SCAN and the screened hybrid HSE06 each relaxed all the atoms, at a fixed lattice. The learned potential PET-MAD, which knows no charge, relaxed 12 starts of the bare defect and 48 with the passivant, and proposed their forms. Rough neutral single points, and then the relaxed states' orbitals, suggested which charges could be stable with the Fermi level between about -1.6 and 2.5 eV on HSE06's scale below. No charge past ±4 was tried, nor past ±2 in a cell that differs from the clean one only by an O atom or an added H. r²SCAN relaxed the likeliest forms, and any that were built by rule, with the charge +1, 0 or −1 when bare and 0 with the passivant. In each charge that the passivated one held, it also relaxed any new form among the lowest two that another learned potential found from those forms and 32 or more distortions. For the passivated defect that search had two rounds, whose starts and forms are counted together, repeats included. The second had more and other distortions, and handed up to twice as many forms to r²SCAN. HSE06 relaxed the lowest of them, and further starts. Each charge's lowest state was then solved again with a free spin and a search for lower electronic states. A charge counts only if it stays at the defect, and its periodic images are removed by this study's own solution of Komsa and Pasquarello's model for layered dielectrics. The single points are only of the charges that HSE06 holds. So small a cell can't show a shallow level. A layer's band edges are calculated apart, in the same functional on a k-mesh, and lined up by the potential at its inner atoms. They are the bulk material's, and lack a thin layer's confinement, though a monolayer's are those of the lone sheet. A crystal's have r²SCAN's shift from spin–orbit coupling, which nothing else has, and a glass's lie in the tails of its bands. No energy has vibrations or temperature.", "known_errors": "Against 10 measured activation energies of H₂'s reaction with dangling bonds and of the H's loss, with zero-point terms, HSE06 was 0.35 eV off on average (16% of their size). That missed our marks, but beat predicting no change between like cases. The others' mean misses were: HISS 0.36 eV (17%), r²SCAN 0.39 eV (18%). At the Si and Ge of a channel, its barriers counted from H₂ in the gas were on average 0.33 eV too low (21%), and its energies to free an H atom 0.48 eV too high (18%). Some of the measured barriers count from H₂ dissolved in the oxide, which could move that first error by 0.1 eV (6%) either way. Those are all in Si, SiGe, SiC or SiO₂, and no other material's, passivant's or step's energy was checked. r²SCAN's anharmonic X–H stretches were on average 2.6% from 12 measured ones, some of them on free surfaces. That failed our check, as it did no better between like cases than predicting no change. Against 10 measured levels of dangling bonds at Si and SiC under SiO₂, HSE06 was 0.58 eV off on average (28% of the gap). That failed our check, as it did no better between like cases than predicting no change. On Si its +1/0 levels were on average 0.31 eV too low (28%), and its 0/−1 levels 0.13 eV too high (12%). On SiC those of a C adatom over a second-layer C, which may not be the measured centre, were 2.01 eV too high (62%). Against 46 measured levels of main-group defects in bulk crystals, placed in the middle of such stacks' channels, HSE06 gave a value for 43, and was 0.13 eV off on average (7% of the gap). That missed our marks, but beat predicting no change between like cases. Against 24 measured levels of transition metals placed likewise, HSE06 was 0.18 eV off on average (13% of the gap). That passed our check. Against 9 measured levels in insulators, which are less surely assigned, HSE06 gave a value for 7, and was 0.54 eV off on average (8% of the insulator's calculated gap), mostly too low. That missed our marks, but beat predicting no change between like cases. Against 36 measured valence offsets at insulators, HSE06 was 0.73 eV off on average (36% of their size), mostly too low. That missed our marks, but beat predicting no change between like cases. HSE06's isotropic hyperfine couplings were a median of 22% from 9 measured ones. That missed our marks, but beat predicting no change between like cases. A 4×4 k-mesh moved r²SCAN's formation energies of seven defects by up to 0.03 eV (about 1%) in a stack on Si that is 12 Å wide, and a Si vacancy's by 0.18 eV (about 5%) in one of 11 Å. The search for forms had one round unless the method says two, and it can miss a lower one, above all in a glass. After one round, a harder search put some charge over 0.1 eV lower in r²SCAN in 18 of 70 random defects, by 0.55 eV on average (19% of those formation energies) and up to 1.3. After two, a third round did so in 8 of 50 others, by 0.47 eV on average (23% of those formation energies) and up to 1.0. A state with fewer than two unpaired electrons had our DFT code's light search for lower electronic states, and its standard one lowered none of 180 such states. In 139 defects, VASP's r²SCAN levels on the same structures differed by 0.02 eV on average (0.8% of the first layer's HSE06 gap). In 73 cases drawn at random, a wider search from another seed found a passivated form over 0.1 eV lower in r²SCAN for 21, by up to 3.44 eV (74% of its binding energy). In 69 cases, VASP's r²SCAN binding energy on the same structures differed by 0.03 eV on average (0.5%).", "notes": ["The stack was built round an H atom at this site, so a larger passivant may have less room than one that was there as the insulator grew.", "In each charge the search preferred forms in which the passivant stays as a cap on that atom. One with other bonds can be lower.", "Bare: The defect may have further levels in its own layer's wider gap, since a charge whose orbital lies in the bands of Si₀.₇₅Ge₀.₂₅ can't be kept on it here.", "Bare: At a level outside the gap of Si₀.₇₅Ge₀.₂₅, one of the two charges would in time give its carrier to those bands. It stays at the defect here, since this thin cell's gap is wider or its own atoms hold it.", "With the passivant: No other charge was run, as no form had an orbital at the defect that could take one in that range. This cell can't show a shallow level.", "With the passivant: The defect may have further levels in its own layer's wider gap, since a charge whose orbital lies in the bands of Si₀.₇₅Ge₀.₂₅ can't be kept on it here."], "conventions": "Edges, levels and orbitals count from each functional's own valence edge of Si₀.₇₅Ge₀.₂₅, where that layer comes nearest to the bare defect. A built-in field makes that edge vary with depth, which moves any energy that changes the charge. A binding energy is what it takes to remove the passivant, and a reaction energy is negative where passivation gives energy off. An energy at an edge or at mid-gap has the Fermi level there in Si₀.₇₅Ge₀.₂₅, and each defect in its lowest held charge. Atoms keep their numbers in the clean stack, added ones follow those, and z runs across the layers. Each near atom is at its periodic image nearest the defect, so a bond may cross the cell's edge. An IAO charge is an atom's charge in our DFT code's intrinsic atomic orbitals.", "band_edges_eV": {"HSE06": {"Si₀.₇₅Ge₀.₂₅": {"valence": 0.0, "conduction": 0.9}, "amorphous SiO₂": {"valence": -3.81, "conduction": 3.66}}, "HISS": {"Si₀.₇₅Ge₀.₂₅": {"valence": 0.0, "conduction": 1.16}, "amorphous SiO₂": {"valence": -4.32, "conduction": 4.22}}, "TASK": {"Si₀.₇₅Ge₀.₂₅": {"valence": 0.0, "conduction": 0.82}, "amorphous SiO₂": {"valence": -3.56, "conduction": 4.94}}, "r²SCAN": {"Si₀.₇₅Ge₀.₂₅": {"valence": 0.0, "conduction": 0.55}, "amorphous SiO₂": {"valence": -3.21, "conduction": 3.16}}, "G₀W₀ from HSE06, in the bulk crystal, on HSE06's scale, with no like correction to the defect's levels": {"known_error": "G₀W₀'s edges aren't shown to be better than the hybrids'. It has no vertex terms or vibrations, its gap of Si is 1.41 eV, or 26% over the 1.12 measured at room temperature, and a start from r²SCAN made seven crystals' gaps 6 to 15% narrower.", "Si₀.₇₅Ge₀.₂₅": {"valence": -0.55, "conduction": 0.61}}}, "binding_energy_eV": {"against a free OH radical": {"with both in charge 0": {"HSE06": 5.37, "HISS": 5.52, "r²SCAN": 5.5}, "at the valence edge": {"HSE06": 5.03, "HISS": 5.03, "r²SCAN": 5.45}, "at mid-gap": {"HSE06": 5.37, "HISS": 5.52, "r²SCAN": 5.5}, "at the conduction edge": {"HSE06": 5.37, "HISS": 5.52, "r²SCAN": 5.5}}}, "reaction_energy_at_mid-gap_eV": {"exchanging atoms with O₂ molecules and H₂ molecules": {"HSE06": -4.98, "HISS": -5.29, "r²SCAN": -5.05}, "from H₂O, giving off 1/2 H₂": {"HSE06": -2.37, "HISS": -2.53, "r²SCAN": -2.57}}, "effect on the gap of Si₀.₇₅Ge₀.₂₅": {"bare, it has a deep level in the gap; with the passivant, it is neutral across the gap": ["HSE06", "HISS", "r²SCAN"]}, "lowest_held_charges_as_the_Fermi_level_rises_through_that_gap": {"bare": {"HSE06": ["+1", "0"], "HISS": ["+1", "0"], "TASK": ["0"], "r²SCAN": ["+1", "0"]}, "passivated": {"HSE06": ["0"], "HISS": ["0"], "r²SCAN": ["0"]}}, "charge_transition_levels_eV": {"bare": {"+1/0": {"HSE06": 0.35, "HISS": 0.49, "TASK": -0.01, "r²SCAN": 0.05}, "0/−1": {"HSE06": 1.23, "HISS": 1.6, "TASK": 1.16, "r²SCAN": 0.96}}, "passivated": "No deep level was found."}, "agreement_of_the_functionals": {"spread_of_the_binding_energy_at_mid-gap": "0.15 eV, or 3% of HSE06's binding energy", "all_give_the_reaction_with_the_elements_one_sign": true, "all_give_one_effect_on_the_gap": true}, "bare_at_mid-gap_in_HSE06": [{"charge": "0", "net_spin_moment_mu_B": 1, "atoms": [{"atom": "Si122", "bonds_angstrom": {"O228": 1.623, "O189": 1.63, "Si113": 2.337}, "bond_angles_degrees": [111.4, 112.2, 114.5], "iao_charge": 1.03, "iao_charge_in_the_clean_stack": 1.2}], "largest_move_of_a_host_atom_angstrom": {"within 5 Å": 0.04, "beyond": 0.02}, "hirshfeld_spins": {"Si122": 0.56, "Si113": 0.13}, "hyperfine_couplings_MHz": [{"atom": "Si122", "isotope": "Si-29", "isotropic": -709.2, "principal_values": [-823.1, -655.8, -648.6]}, {"atom": "Si113", "isotope": "Si-29", "isotropic": -157.4, "principal_values": [-186.9, -146.4, -138.8]}, {"atom": "O189", "isotope": "O-17", "isotropic": -50.6, "principal_values": [-64.8, -44.1, -42.9]}, {"atom": "O228", "isotope": "O-17", "isotropic": -46.8, "principal_values": [-63.7, -39.0, -37.7]}], "localised_orbitals": [{"eV": -0.23, "spin": "up", "filling": 1.0, "share_on_the_near_atoms": 0.67, "largest_shares": {"Si122": 0.37, "Si113": 0.14}}], "included_correction_for_periodic_images_eV": 0.0}], "passivated_in_HSE06": [{"charge": "0", "net_spin_moment_mu_B": 0, "atoms": [{"atom": "O232", "bonds_angstrom": {"H233": 0.963, "Si122": 1.63}, "bond_angles_degrees": [113.0], "iao_charge": -0.84}, {"atom": "H233", "bonds_angstrom": {"O232": 0.963}, "iao_charge": 0.4}, {"atom": "Si122", "bonds_angstrom": {"O228": 1.614, "O189": 1.623, "O232": 1.63, "Si113": 2.316}, "bond_angles_degrees": [99.6, 105.7, 108.7, 112.4, 113.4, 115.7], "iao_charge": 1.5, "iao_charge_in_the_clean_stack": 1.2}], "new_bonds_angstrom": {"Si122–O232": 1.63, "O232–H233": 0.96}, "largest_move_of_a_host_atom_angstrom": {"within 5 Å": 0.78, "beyond": 0.06}, "included_correction_for_periodic_images_eV": 0.0, "near_atoms_angstrom": {"O232": [-0.34, 0.27, 0.27], "H233": [-0.83, -0.54, 0.07], "Si122": [1.17, 0.27, -0.34], "O189": [1.94, -1.07, 0.15], "O228": [1.86, 1.62, 0.2], "Si113": [0.66, 0.35, -2.6], "O205": [-1.35, -2.11, -1.39], "O202": [-0.85, -1.53, 2.27], "O193": [-1.53, 2.53, -1.3], "Si117": [-0.48, -1.7, -2.76], "Si130": [-1.9, -0.37, 2.71], "O175": [-2.99, -0.42, 1.49], "O163": [-1.59, 1.22, 2.9], "Si157": [2.8, -2.32, -0.39], "Si142": [-3.89, 0.54, 0.53], "Si154": [2.6, 3.0, -0.22], "O207": [-3.37, 2.07, 0.48], "O166": [-1.8, -3.49, 0.71], "Si159": [-1.34, -3.08, 2.18], "O176": [-3.92, 0.02, -1.0], "Si137": [-2.03, -3.49, -0.86]}}], "hydrogen's_vibrations_in_r²SCAN": {"charge": "0", "stretches_with_only_that_bond's_atoms_moving_per_cm": [{"bond": "O232–H233", "length_angstrom": 0.967, "with_H": {"harmonic": 3721, "anharmonic_fundamental": 3535}, "with_D": {"harmonic": 2709, "anharmonic_fundamental": 2610}}]}, "run_times": ["r²SCAN relaxation in our DFT code, 14 runs (230 to 232 atoms): 51 to 279 s each on 16 vCPUs (AMD EPYC, Intel Xeon).", "search of the defect's forms with the learned potential PET-MAD, 3 runs (230 to 232 atoms): 274 to 371 s each on 16 vCPUs (AMD EPYC).", "r²SCAN single point with a search for lower states in our DFT code, 5 runs (230 to 232 atoms): 101 to 280 s each on 16 vCPUs (AMD EPYC, Intel Xeon).", "r²SCAN rough single points on the proposed forms in our DFT code, 4 runs (230 to 232 atoms): 65 to 160 s each on 16 vCPUs (AMD EPYC, AMD EPYC 9755, Intel Xeon).", "HSE06 relaxation in our DFT code, 2 runs (231 to 232 atoms): 279 to 524 s each on 16 vCPUs (AMD EPYC, Intel Xeon 6975P-C).", "HSE06 single point with a search for lower states in our DFT code, 4 runs (230 to 231 atoms): 31 to 48 s each on one H200.", "HSE06 relaxation in our DFT code, 4 runs (230 atoms): 14 to 27 s each on one H200.", "HISS single point with a search for lower states in our DFT code, 4 runs (230 to 231 atoms): 48 to 81 s each on one H200.", "TASK single point with a search for lower states in our DFT code, 4 runs (230 to 231 atoms): 124 to 234 s each on 16 vCPUs (AMD EPYC).", "relaxations with a learned potential, and not DFT, 2 runs (232 atoms): 7 to 12 s each on one shared H100.", "HSE06 single point with a search for lower states in our DFT code (232 atoms): 646 s on 32 vCPUs (AMD EPYC).", "HISS single point with a search for lower states in our DFT code (232 atoms): 1,224 s on 32 vCPUs (Intel Xeon).", "r²SCAN displacements of hydrogen in our DFT code (232 atoms): 314 s on 16 vCPUs (Intel Xeon)."]}